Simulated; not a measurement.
{"molecule": "MoFCl4", "what": "How tetrachlorofluoromolybdenum ionises, takes up an electron and breaks into ions, in the gas", "formula": "Cl4FMo", "about": "Each species is calculated as one molecule in vacuum, in its lowest form found. Molecules are chosen to fill series, and some have never been made.", "series": ["The ions of MFCl4, in the gas", "The ions of MoCl4X, in the gas", "The ions of MoFₙCl4, in the gas", "The ions of MoF₅₋ₙClₙ, in the gas", "The ions of MoFClₙ, in the gas", "Ions by the loss of F from MFCl4, in the gas", "Ions by the loss of X from MoCl4X, in the gas", "Ions by the loss of F from MoF₅₋ₙClₙ, in the gas", "Ions by the loss of F from MoFClₙ, in the gas", "Ions by the loss of Cl from MFCl4, in the gas", "Ions by the loss of Cl from MoCl4X, in the gas", "Ions by the loss of Cl from MoFₙCl4, in the gas", "Ions by the loss of Cl from MoF₅₋ₙClₙ, in the gas", "Ions by the loss of Cl from MoFClₙ, in the gas"], "method": {"program": "PySCF 2.15.1, with density fitting. Our own code converges most of its orbitals, by direct minimisation, moves the atoms, and does some of its sums in a faster order.", "structures": "Relaxed in ωB97X-D3(BJ) and def2-TZVP (def2-SVP on C and H past 12 atoms), with core potentials beyond Kr, and with diffuse s and p functions for an anion. Differences of its forces gave the harmonic vibrations. Hirshfeld's charges and spins rest on spherical, spin-restricted Hartree–Fock atoms in their ground configurations, with fractional fillings.", "search": "A neutral's shapes, conformers and spins were searched with the learned potential OrbMol-v2, and then with DFT. Each ion was relaxed in its likely spins, first in def2-SVP, from the neutral's structure, from forms that the potential proposed and, with up to 8 atoms, from stretched and bent ones. It's the lowest form that any start reached, even if its bonds changed. Other isomers weren't searched for, and may lie lower.", "energies": "Differences of single points on those structures, with all electrons and scalar relativity (X2C), in x2c-TZVPPall with diffuse s, p and d functions (on H, x2c-TZVPall with a diffuse s). Each electronic state is the lowest found in ωB97X-D3(BJ), and the other methods start from it. Open shells are unrestricted, and so is a singlet where that was found to lower it. The main method is ωB97M-V, whose VV10 term is added after convergence, and B2GP-PLYP is a double hybrid. Each species has the spin that is lowest in ωB97M-V, unless all three other functionals put another lower. PBE0, and r²SCAN more so, tend to spread a hole or an extra electron too widely, which makes such ions too stable. An anion counts only if it holds its electron, in ωB97M-V and at its own structure, since the energy of one that doesn't depends on the basis.", "CCSD(T)": "On BHandHLYP's determinant of the same state, in x2c-QZVPPall with diffuse s to f functions (on H, x2c-TZVPPall with diffuse s and p). The empty orbitals are cut to the natural ones with fillings over about 10⁻⁴, and MP2 adds the rest. The valence is correlated, with the outer core of groups 1 to 12 and the filled d shell of groups 13 and 14. It isn't extrapolated to a complete basis.", "shared_terms": "Every method's value includes the same spin–orbit shift, from two-component X2C with Boettger's screening, in a split-valence basis, with 30% exact and 70% non-collinear Slater exchange, whose spin part is scaled where a transition metal's spin would otherwise change. In tests that scaling itself lowered a state by up to 0.14 eV (2% of an ionisation energy), and which states had it isn't recorded. The shift can also miss much of a degenerate level's lowering, which matters most in small radicals of heavy metals. Adiabatic values and thresholds are for 0 K, with the same unscaled zero-point energies. Vertical ones have none. An affinity is positive where the anion lies below the neutral.", "neutrals_whose_search_was_refined_in_PBE0-D3(BJ)_in_dft": ["MoFCl4", "MoCl4", "MoFCl3"]}, "checks_against_measurements": ["On 24 measured vertical ionisation energies of transition metals' compounds (d⁰ and d¹⁰ halides and oxides, metallocenes and two carbonyls), ωB97M-V is off by a mean of 0.22 eV (2.3%), which passes the limit of 5% that was set beforehand, as do its trends. It had no case like this one, so this counts as unchecked.", "On 23 measured adiabatic ionisation energies of transition metals' compounds (small oxides, carbonyls, Cp compounds and three monofluorides), ωB97M-V is off by a mean of 0.22 eV (2.9%), which passes the limit of 5% that was set beforehand, as do its trends. It had no case like this one, so this counts as unchecked.", "On 36 measured adiabatic electron affinities of transition metals' compounds (mostly oxides and carbonyls, with only two halides), ωB97M-V is off by a mean of 0.20 eV (9.8%), which passes the limit of 12% that was set beforehand, as do its trends. It had no case like this one, so this counts as unchecked.", "On 14 measured vertical detachment energies (two thirds of them of metal halides' closed-shell anions), ωB97M-V is off by a mean of 0.13 eV (2.7%), but that is too few to judge. It gave no value for 1 more. Its mean signed error is -2.0%, and its largest is 0.22 eV. Its differences between related molecules are 17% off, and 5 of the 5 that are clearly not zero have the right sign. The other methods' mean errors are PBE0-D3(BJ) 11.1% on 14, r²SCAN-D4 15.0% on 14, B2GP-PLYP-D3(BJ) 5.4% on 14, CCSD(T) 1.2% on 14.", "On 16 measured thresholds of dissociative ionisation (of halomethanes, three hydrides and three carbonyls), ωB97M-V is off by a mean of 0.25 eV (2.1%), which passes the limit of 3% that was set beforehand, as do its trends. It had no case like this one, so this counts as unchecked.", "Vertical affinities and the other thresholds have no check of their own."], "check_of_the_search": "120 of these molecules, of up to 25 atoms, were drawn at random and calculated again from other starts, with twice the search. Of 63 main-group ones, 59 kept their ionisation energies and adiabatic affinity within 0.05 eV (about 0.5% of an ionisation energy), and in 1 a value changed by over 0.2 eV or only one search found the ion. Of 57 with a transition metal, 54 kept their ionisation energies and adiabatic affinity within 0.05 eV (about 0.5% of an ionisation energy), and in none a value changed by over 0.2 eV or only one search found the ion.", "check_in_a_second_code": "Psi4 1.11 repeated ωB97M-V's single points for 56 small molecules drawn at random, from its own first guess and with no search for the electronic state. Of 99 adiabatic ionisation energies and affinities, 88 agree within 0.02 eV (about 0.2% of an ionisation energy, or 1% of an affinity), and 9 differ by over 0.1 eV. In 8 of those Psi4's total energies are the higher, as they would be if it stopped in a higher state. The median difference is 0.3 meV. ", "doubts": ["Some of these results are doubtful; see the notes after them."], "ionisation": {"vertical_ionisation_energy": {"eV": {"ωB97M-V": 9.82, "PBE0-D3(BJ)": 9.51, "r²SCAN-D4": 9.11, "B2GP-PLYP-D3(BJ)": 9.11, "CCSD(T)": 9.41}, "agreement": "They agree on its sign, and span 0.71 eV (7% of ωB97M-V's).", "of_which_eV": {"spin–orbit": 0.01}}, "adiabatic_ionisation_energy": {"eV": {"ωB97M-V": 9.55, "PBE0-D3(BJ)": 9.3, "r²SCAN-D4": 9.0, "B2GP-PLYP-D3(BJ)": 9.02, "CCSD(T)": 9.27}, "agreement": "They agree on its sign, and span 0.55 eV (6% of ωB97M-V's).", "of_which_eV": {"zero-point": 0.02, "spin–orbit": 0.01}}, "the_ion's_relaxation_from_the_neutral's_structure_in_ωB97M-V_eV": -0.29, "the_orbital_that_is_emptied_in_ωB97M-V": {"percent_on": {"Mo 4d": 56, "Cl 3p": 41}, "rms_radius_Å": 1.8, "without_that_electron_it_is_a": "singlet"}}, "attachment": {"vertical_electron_affinity": {"eV": {"ωB97M-V": 3.85, "PBE0-D3(BJ)": 3.61, "r²SCAN-D4": 3.31, "B2GP-PLYP-D3(BJ)": 3.51, "CCSD(T)": 3.7}, "agreement": "They agree on its sign, and span 0.54 eV (14% of ωB97M-V's).", "of_which_eV": {"spin–orbit": -0.01}}, "adiabatic_electron_affinity": {"eV": {"ωB97M-V": 4.24, "PBE0-D3(BJ)": 3.95, "r²SCAN-D4": 3.72, "B2GP-PLYP-D3(BJ)": 3.89, "CCSD(T)": 4.08}, "agreement": "They agree on its sign, and span 0.52 eV (12% of ωB97M-V's).", "of_which_eV": {"zero-point": 0.02, "spin–orbit": -0.01}}, "anion's_vertical_detachment_energy": {"eV": {"ωB97M-V": 4.48, "PBE0-D3(BJ)": 4.19, "r²SCAN-D4": 3.84, "B2GP-PLYP-D3(BJ)": 4.06, "CCSD(T)": 4.26}, "agreement": "They agree on its sign, and span 0.64 eV (14% of ωB97M-V's).", "of_which_eV": {"spin–orbit": -0.01}}, "the_ion's_relaxation_from_the_neutral's_structure_in_ωB97M-V_eV": -0.37, "the_extra_electron's_orbital_in_the_relaxed_anion_in_ωB97M-V": {"percent_on": {"Mo 4d": 65, "Cl 3p": 24, "F 2p": 7, "beyond the free atoms' filled and partly filled shells": 4}, "rms_radius_Å": 1.6, "without_that_electron_it_is_a": "doublet"}}, "breaking": {"a_threshold_is": "The least energy that an electron has to bring, for two parts at rest in their lowest forms. An ion can appear later than that, since no barrier or rate of breaking is calculated, and attachment happens only at the molecule's resonances, which aren't calculated either. A negative threshold means that the step gives out energy. To break a bond into neutrals or an ion pair, an electron usually has to excite the molecule first, which can take several eV more than the energy given. Only the breaks that are listed were calculated, and another, such as one within a ligand or the loss of H2 or HX, may need less.", "breaks": [{"parts": [{"species": "MoCl4", "name": "molybdenum tetrachloride", "spins": {"MoCl4": "triplet", "MoCl4⁺": "doublet", "MoCl4⁻": "quartet"}, "in_ωB97M-V_eV": {"adiabatic ionisation energy": 8.97, "adiabatic electron affinity": 2.92}}, {"species": "F", "name": "fluorine atom", "spins": {"F": "doublet", "F⁺": "triplet", "F⁻": "singlet"}, "in_ωB97M-V_eV": {"adiabatic ionisation energy": 17.43, "adiabatic electron affinity": 3.34}}], "thresholds": [{"bond dissociation energy at 0 K": "MoFCl4 → MoCl4 + F", "eV": {"ωB97M-V": 3.2, "PBE0-D3(BJ)": 3.23, "r²SCAN-D4": 3.58, "B2GP-PLYP-D3(BJ)": 3.38, "CCSD(T)": 3.32}, "agreement": "They agree on its sign, and span 0.38 eV (12% of ωB97M-V's).", "of_which_eV": {"zero-point": -0.08, "spin–orbit": 0.0}}, {"dissociative ionisation": "e⁻ + MoFCl4 → MoCl4⁺ + F + 2 e⁻", "eV": {"ωB97M-V": 12.18, "PBE0-D3(BJ)": 12.03, "r²SCAN-D4": 12.2, "B2GP-PLYP-D3(BJ)": 11.98, "CCSD(T)": 12.12}, "agreement": "They agree on its sign, and span 0.22 eV (2% of ωB97M-V's).", "of_which_eV": {"zero-point": -0.06, "spin–orbit": 0.0}, "dissociation_energy_of_MoFCl4⁺_into_these_in_ωB97M-V_eV": 2.63}, {"dissociative ionisation": "e⁻ + MoFCl4 → MoCl4 + F⁺ + 2 e⁻", "eV": {"ωB97M-V": 20.63, "PBE0-D3(BJ)": 20.66, "r²SCAN-D4": 21.1, "B2GP-PLYP-D3(BJ)": 20.75, "CCSD(T)": 20.65}, "agreement": "They agree on its sign, and span 0.47 eV (2% of ωB97M-V's).", "of_which_eV": {"zero-point": -0.08, "spin–orbit": 0.0}, "dissociation_energy_of_MoFCl4⁺_into_these_in_ωB97M-V_eV": 11.09}, {"dissociative attachment": "e⁻ + MoFCl4 → MoCl4⁻ + F", "eV": {"ωB97M-V": 0.28, "PBE0-D3(BJ)": 0.54, "r²SCAN-D4": 1.08, "B2GP-PLYP-D3(BJ)": 0.71, "CCSD(T)": 0.49}, "agreement": "They agree on its sign, and span 0.80 eV (286% of ωB97M-V's).", "of_which_eV": {"zero-point": -0.11, "spin–orbit": 0.0}, "dissociation_energy_of_MoFCl4⁻_into_these_in_ωB97M-V_eV": 4.52}, {"dissociative attachment": "e⁻ + MoFCl4 → MoCl4 + F⁻", "eV": {"ωB97M-V": -0.13, "PBE0-D3(BJ)": 0.01, "r²SCAN-D4": 0.29, "B2GP-PLYP-D3(BJ)": 0.02, "CCSD(T)": -0.02}, "agreement": "They disagree on its sign, and span 0.42 eV (323% of ωB97M-V's).", "of_which_eV": {"zero-point": -0.08, "spin–orbit": 0.01}, "dissociation_energy_of_MoFCl4⁻_into_these_in_ωB97M-V_eV": 4.11}, {"ion pair": "e⁻ + MoFCl4 → MoCl4⁺ + F⁻ + e⁻", "eV": {"ωB97M-V": 8.84, "PBE0-D3(BJ)": 8.81, "r²SCAN-D4": 8.91, "B2GP-PLYP-D3(BJ)": 8.63, "CCSD(T)": 8.77}, "agreement": "They agree on its sign, and span 0.28 eV (3% of ωB97M-V's).", "of_which_eV": {"zero-point": -0.06, "spin–orbit": 0.01}}]}, {"parts": [{"species": "MoFCl3", "name": "trichlorofluoromolybdenum", "spins": {"MoFCl3": "triplet", "MoFCl3⁺": "doublet", "MoFCl3⁻": "quartet"}, "in_ωB97M-V_eV": {"adiabatic ionisation energy": 9.11, "adiabatic electron affinity": 2.77}}, {"species": "Cl", "name": "chlorine atom", "spins": {"Cl": "doublet", "Cl⁺": "triplet", "Cl⁻": "singlet"}, "in_ωB97M-V_eV": {"adiabatic ionisation energy": 12.99, "adiabatic electron affinity": 3.59}}], "thresholds": [{"bond dissociation energy at 0 K": "MoFCl4 → MoFCl3 + Cl", "eV": {"ωB97M-V": 1.93, "PBE0-D3(BJ)": 2.09, "r²SCAN-D4": 2.37, "B2GP-PLYP-D3(BJ)": 2.21, "CCSD(T)": 2.08}, "agreement": "They agree on its sign, and span 0.44 eV (23% of ωB97M-V's).", "of_which_eV": {"zero-point": -0.06, "spin–orbit": -0.03}}, {"dissociative ionisation": "e⁻ + MoFCl4 → MoFCl3⁺ + Cl + 2 e⁻", "eV": {"ωB97M-V": 11.04, "PBE0-D3(BJ)": 11.05, "r²SCAN-D4": 11.11, "B2GP-PLYP-D3(BJ)": 11.0, "CCSD(T)": 11.03}, "agreement": "They agree on its sign, and span 0.11 eV (1% of ωB97M-V's).", "of_which_eV": {"zero-point": -0.03, "spin–orbit": -0.03}, "dissociation_energy_of_MoFCl4⁺_into_these_in_ωB97M-V_eV": 1.49}, {"dissociative ionisation": "e⁻ + MoFCl4 → MoFCl3 + Cl⁺ + 2 e⁻", "eV": {"ωB97M-V": 14.92, "PBE0-D3(BJ)": 15.07, "r²SCAN-D4": 15.39, "B2GP-PLYP-D3(BJ)": 15.09, "CCSD(T)": 14.98}, "agreement": "They agree on its sign, and span 0.47 eV (3% of ωB97M-V's).", "of_which_eV": {"zero-point": -0.06, "spin–orbit": -0.01}, "dissociation_energy_of_MoFCl4⁺_into_these_in_ωB97M-V_eV": 5.37}, {"dissociative attachment": "e⁻ + MoFCl4 → MoFCl3⁻ + Cl", "eV": {"ωB97M-V": -0.84, "PBE0-D3(BJ)": -0.46, "r²SCAN-D4": -0.03, "B2GP-PLYP-D3(BJ)": -0.35, "CCSD(T)": -0.62}, "agreement": "They leave its sign open, as one is within 0.05 eV of zero, and span 0.81 eV (96% of ωB97M-V's).", "of_which_eV": {"zero-point": -0.09, "spin–orbit": -0.03}, "dissociation_energy_of_MoFCl4⁻_into_these_in_ωB97M-V_eV": 3.4}, {"dissociative attachment": "e⁻ + MoFCl4 → MoFCl3 + Cl⁻", "eV": {"ωB97M-V": -1.66, "PBE0-D3(BJ)": -1.43, "r²SCAN-D4": -1.2, "B2GP-PLYP-D3(BJ)": -1.3, "CCSD(T)": -1.44}, "agreement": "They agree on its sign, and span 0.46 eV (28% of ωB97M-V's).", "of_which_eV": {"zero-point": -0.06, "spin–orbit": 0.01}, "dissociation_energy_of_MoFCl4⁻_into_these_in_ωB97M-V_eV": 2.58}, {"ion pair": "e⁻ + MoFCl4 → MoFCl3⁺ + Cl⁻ + e⁻", "eV": {"ωB97M-V": 7.45, "PBE0-D3(BJ)": 7.53, "r²SCAN-D4": 7.54, "B2GP-PLYP-D3(BJ)": 7.5, "CCSD(T)": 7.51}, "agreement": "They agree on its sign, and span 0.09 eV (1% of ωB97M-V's).", "of_which_eV": {"zero-point": -0.03, "spin–orbit": 0.01}}]}], "notes": ["In ωB97M-V the lowest dissociative ionisation here is e⁻ + MoFCl4 → MoFCl3⁺ + Cl + 2 e⁻, at 11.04 eV. It's the lowest in the other methods too.", "In ωB97M-V the lowest dissociative attachment here is e⁻ + MoFCl4 → MoFCl3 + Cl⁻, at -1.66 eV. It's the lowest in the other methods too."]}, "structures": [{"species": "MoFCl4", "spin": "doublet", "⟨S²⟩_in_ωB97M-V": 0.76, "in_ωB97X-D3(BJ)": {"parts": [{"part": "Mo", "count": 1, "Hirshfeld_charge_e": 0.75, "Hirshfeld_spin": 0.76}, {"part": "F", "count": 1, "distances_Å": {"Mo–F": 1.799}, "Hirshfeld_charge_e": -0.17, "Hirshfeld_spin": -0.01}, {"part": "Cl", "count": 2, "distances_Å": {"Mo–Cl": 2.208}, "Hirshfeld_charge_e": -0.09, "Hirshfeld_spin": 0.04}, {"part": "Cl", "count": 2, "distances_Å": {"Mo–Cl": 2.284}, "Hirshfeld_charge_e": -0.2, "Hirshfeld_spin": 0.08}], "angles_degrees": {"Cl–Mo–Cl": [91, 112, 177], "Cl–Mo–F": [88, 89, 124]}, "zero_point_energy_eV": 0.218, "harmonic_wavenumbers_cm⁻¹": "68 104 154 163 173 182 276 352 416 444 457 733", "atoms_Å": "Mo 0.000 0.000 0.000; F -0.178 -0.943 -1.522; Cl -1.671 0.982 1.057; Cl 1.920 0.324 1.041; Cl -0.351 -1.930 1.169; Cl 0.333 1.869 -1.269"}}, {"species": "MoFCl4⁺", "spin": "singlet", "spins_relaxed": ["singlet", "triplet"], "starts_relaxed": {"by the learned potential": 40, "by DFT": 18}, "in_ωB97X-D3(BJ)": {"parts": [{"part": "Mo", "count": 1, "Hirshfeld_charge_e": 0.88}, {"part": "F", "count": 1, "distances_Å": {"Mo–F": 1.826}, "Hirshfeld_charge_e": -0.15}, {"part": "Cl", "count": 1, "distances_Å": {"Mo–Cl": 2.201}, "Hirshfeld_charge_e": 0.03}, {"part": "Cl", "count": 3, "distances_Å": {"Mo–Cl": 2.164}, "Hirshfeld_charge_e": 0.08}], "angles_degrees": {"Cl–Mo–Cl": [92, 120], "Cl–Mo–F": [88, 180]}, "zero_point_energy_eV": 0.234, "harmonic_wavenumbers_cm⁻¹": "64 67 169 170 200 248 250 414 475 506 506 710", "atoms_Å": "Mo 0.000 0.000 0.000; F 0.872 -0.979 -1.271; Cl -1.053 1.185 1.527; Cl 1.929 0.434 0.880; Cl -1.054 -1.805 0.558; Cl -0.764 1.245 -1.598"}}, {"species": "MoFCl4⁻", "spin": "triplet", "⟨S²⟩_in_ωB97M-V": 2.01, "spins_relaxed": ["singlet", "triplet"], "electronic_energies_of_other_low_spins_over_this_one_eV": {"singlet": {"ωB97M-V": 0.33, "PBE0-D3(BJ)": 0.33, "r²SCAN-D4": 0.36, "B2GP-PLYP-D3(BJ)": 0.35, "note": "This is a mixture of spins (⟨S²⟩ is 0.95 in ωB97M-V), so the pure singlet's gap may differ much. It's probably about twice as large."}}, "starts_relaxed": {"by the learned potential": 40, "by DFT": 16}, "in_ωB97X-D3(BJ)": {"parts": [{"part": "Mo", "count": 1, "Hirshfeld_charge_e": 0.57, "Hirshfeld_spin": 1.63}, {"part": "F", "count": 1, "distances_Å": {"Mo–F": 1.851}, "Hirshfeld_charge_e": -0.27, "Hirshfeld_spin": 0.05}, {"part": "Cl", "count": 2, "distances_Å": {"Mo–Cl": 2.268}, "Hirshfeld_charge_e": -0.25, "Hirshfeld_spin": 0.05}, {"part": "Cl", "count": 2, "distances_Å": {"Mo–Cl": 2.385}, "Hirshfeld_charge_e": -0.4, "Hirshfeld_spin": 0.1}], "angles_degrees": {"Cl–Mo–Cl": [91, 118, 177], "Cl–Mo–F": [88, 121]}, "zero_point_energy_eV": 0.194, "harmonic_wavenumbers_cm⁻¹": "80 100 146 150 152 166 204 301 339 392 427 677", "atoms_Å": "Mo 0.000 0.000 0.000; F -0.181 -0.984 -1.557; Cl -1.799 0.980 0.973; Cl 2.028 0.254 0.984; Cl -0.385 -2.007 1.228; Cl 0.370 1.936 -1.342"}}], "notes_on_the_results": {"doubts": ["ωB97M-V is 0.41 eV from CCSD(T) for the vertical ionisation energy, so the main value is unsure.", "CCSD(T) is unsure, since its triples move it by 0.87 eV for e⁻ + MoFCl4 → MoFCl3⁻ + Cl (and over 0.6 eV for the vertical ionisation energy and 3 more thresholds)."]}, "run_times": ["ωB97X-D3(BJ) relaxations of a neutral species, with its vibrations, and its single points in four functionals and with spin–orbit coupling, and its ions at that structure, its Hartree–Fock orbitals and its dipole in small fields, in PySCF, 2 runs (5 to 6 atoms): 1,168 to 1,395 s each on 8 vCPUs (AMD EPYC).", "CCSD(T) in a quadruple-zeta basis, in PySCF, 6 runs (6 atoms): 463 to 3,724 s each on 32 vCPUs (AMD EPYC).", "search over the ions' shapes, conformers and spins, with the learned potential OrbMol-v2, 3 runs (5 to 6 atoms): 22 to 51 s each on 4 vCPUs (AMD EPYC, Intel Xeon).", "ωB97X-D3(BJ) relaxations of a cation, with its vibrations, and its single points in four functionals and with spin–orbit coupling, in PySCF, 2 runs (5 to 6 atoms): 556 to 1,907 s each on 8 vCPUs (AMD EPYC).", "ωB97X-D3(BJ) relaxations of an anion, with its vibrations, and its single points in four functionals and with spin–orbit coupling, in PySCF, 2 runs (5 to 6 atoms): 1,162 to 1,688 s each on 8 vCPUs (AMD EPYC).", "CCSD(T) in a quadruple-zeta basis, in PySCF, 12 runs (5 atoms): 1,043 to 4,319 s each on 16 vCPUs (AMD EPYC, Intel Xeon).", "ωB97X-D3(BJ) relaxations of a neutral species, with its vibrations, and its single points in four functionals and with spin–orbit coupling, and its ions at that structure, its Hartree–Fock orbitals and its dipole in small fields, in PySCF, 3 runs (1 to 5 atoms): 14 to 1,324 s each on 4 vCPUs (AMD EPYC).", "CCSD(T) in a quadruple-zeta basis, in PySCF, 6 runs (1 atoms): 6 to 10 s each on 4 vCPUs (AMD EPYC).", "ωB97X-D3(BJ) relaxations of a cation, with its vibrations, and its single points in four functionals and with spin–orbit coupling, in PySCF, 3 runs (1 to 5 atoms): 10 to 759 s each on 4 vCPUs (AMD EPYC, Intel Xeon).", "ωB97X-D3(BJ) relaxations of an anion, with its vibrations, and its single points in four functionals and with spin–orbit coupling, in PySCF, 3 runs (1 to 5 atoms): 13 to 1,903 s each on 4 vCPUs (AMD EPYC, Intel Xeon)."]}